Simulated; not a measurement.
{"formula": "VWRhIr", "space_group": "I-4m2", "property": "relaxed structure and formation energy", "method": {"name": "r²SCAN", "program": "dft", "known_error": "On alloys and other crystals with few anions or none in our tests, it missed measured formation enthalpies by 0.05 eV per atom and volumes by 1.5% on average. Its competing phases and elements may have used any of our builds. Put on one zero, their energies agreed within 0.13 meV per atom in nine of ten, but about one magnetic run in fifty ended in another state."}, "notes": ["A learned potential took the relaxation's first steps, and DFT finished it. No distortion of lower symmetry was looked for, except any that an order of spins or orbitals brings, so the crystal may be unstable against one.", "The values with spin–orbit coupling rest on a further run, with no atom moved. All the others leave it out.", "The hull is built from a list of measured and predicted phases of these elements, in the same method. Most of those were relaxed by a learned potential and then loosely by DFT, which in a few left the potential's cell as it was.", "In our tests the cohesive energies of 22 transition metals missed by 0.4 eV per atom on average, and a compound carries its elements' errors in proportion.", "The states at the Fermi level are averaged over about 0.1 eV.", "The formation energy is relative to bcc V, bcc W, fcc Rh and fcc Ir.", "Our list of phases has no other structure of this formula, so none was compared."], "values": {"formation_energy_eV_per_atom": -0.363, "energy_above_hull_meV_per_atom": 39, "cohesive_energy_eV_per_atom": 6.66, "band_gap_eV": 0.0, "states_at_fermi_level_per_eV_per_atom": 0.73, "unenhanced_sommerfeld_coefficient_mJ_per_K2_per_mol_of_atoms": 1.73, "density_g_per_cm3": 15.55, "volume_Å3_per_atom": 14.15, "magnetic_order": "none", "formation_energy_with_spin_orbit_eV_per_atom": -0.359, "band_gap_with_spin_orbit_eV": 0.0, "states_at_fermi_level_with_spin_orbit_per_eV_per_atom": 0.74, "dimensions_of_bonding": 3, "is_polar": false, "nearest_neighbours_Å": {"V–Ir": 2.71, "V–Rh": 2.71, "W–Rh": 2.71}, "neighbours": {"V": "4 Rh at 2.71 Å, 4 Ir at 2.71 Å and 4 W at 2.73 Å [cuboctahedron]", "W": "4 Rh at 2.71 Å, 4 Ir at 2.71 Å and 4 V at 2.73 Å [cuboctahedron]", "Rh": "4 V at 2.71 Å, 4 W at 2.71 Å and 4 Ir at 2.73 Å [cuboctahedron]", "Ir": "4 V at 2.71 Å, 4 W at 2.71 Å and 4 Rh at 2.73 Å [cuboctahedron]"}, "shortest_distances_of_other_pairs_Å": {"V–V": 3.86, "W–W": 3.86, "Rh–Rh": 3.86, "Ir–Ir": 3.86}, "lowest_mixture_of_other_formulas": [{"formula": "VIr", "space_group": "Cmmm", "share_of_atoms": 0.5, "formation_energy_eV_per_atom": -0.605, "structure_is_from": "the Materials Project"}, {"formula": "WRh2", "space_group": "Pnma", "share_of_atoms": 0.375, "formation_energy_eV_per_atom": -0.264, "structure_is_from": "Alexandria"}, {"formula": "W", "share_of_atoms": 0.125}], "energy_above_that_mixture_meV_per_atom": 39}, "structure": {"cell": {"a": 3.864, "c": 7.582}, "sites": [["V", "2a", 0, 0, 0], ["W", "2b", 0, 0, 0.5], ["Rh", "2c", 0, 0.5, 0.25], ["Ir", "2d", 0, 0.5, 0.75]], "relaxed_in": "r²SCAN", "before_relaxation": {"source": "a calculated one from the Alexandria database", "space_group": "I-4m2", "cell": {"a": 3.893, "c": 7.64}, "sites": [["V", "2a", 0, 0, 0], ["W", "2b", 0, 0, 0.5], ["Rh", "2c", 0, 0.5, 0.25], ["Ir", "2d", 0, 0.5, 0.75]]}}, "notes_on_the_results": {"notes": ["No lower state came from starting with parallel or opposed spins."]}, "run_times": {"relaxation_and_ground_state": ["The learned potential PET-OMat, first guess at the structure, which DFT may not use (4 atoms): 10 s on 4 vCPUs (Intel Xeon).", "r²SCAN single point, 8 runs: from 7 s (4 atoms, 600 k-points, light settings) to 35 s (8 atoms, 300 k-points, spin-polarised, light settings) on 4 vCPUs (AMD EPYC), summing to 2.0 min.", "r²SCAN relaxation (4 atoms, 800 k-points, 5 steps): 14 s on 4 vCPUs (AMD EPYC).", "r²SCAN relaxation (4 atoms, 3,456 k-points, 5 steps): 13 s on 16 vCPUs (AMD EPYC).", "r²SCAN single point with band energies (4 atoms, 800 k-points, bands at 301 k-points): 17 s on 4 vCPUs (AMD EPYC).", "r²SCAN single point with density of states (4 atoms, 15×15×15 k-mesh): 17 s on 4 vCPUs (AMD EPYC).", "r²SCAN+SOC single point with density of states (4 atoms, 15×15×15 k-mesh): 23 s on 16 vCPUs (AMD EPYC).", "Together these used 21 vCPU-minutes."]}}